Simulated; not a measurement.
{"formula": "MgCoMnO4", "space_group": "P2/m", "property": "altermagnetism and spin splitting", "method": {"name": "r²SCAN+U (U = 2.3 eV on Co and 1.7 eV on Mn)", "program": "dft", "known_error": "Its classing of a given order agreed with a second analysis for all 137 antiferromagnets in our tests, so it is as sure as the calculated order and structure."}, "notes": ["These values belong to the calculated collinear order, which may well not be the real one, and another order would have others.", "The remaining notes are on the crystal's structure and ground state.", "In our tests on oxides, the gap in r²SCAN with a U missed measured ones by 0.5 eV on average, and was about as often too wide as too narrow.", "r²SCAN+U can choose the wrong magnetic order, or give one to a crystal that really has none."], "caution": "The crystal's structure or ground state is in some doubt; see the notes after the results.", "values": {"is_altermagnet": false, "largest_spin_moment_within_a_sphere_μB": 2.68}, "structure": {"cell": {"a": 5.175, "b": 2.913, "c": 5.134, "beta": 108.88}, "sites": [["Mg", "1a", 0, 0, 0], ["Co", "1g", 0.5, 0, 0.5], ["Mn", "1f", 0, 0.5, 0.5], ["O", "2m", 0.2075, 0, 0.71], ["O", "2n", 0.2221, 0.5, 0.2692]], "relaxed_in": "r²SCAN+U (U = 2.3 eV on Co and 1.7 eV on Mn)", "starting_structure": "a calculated one from the Materials Project"}, "ground_state": {"method": "r²SCAN+U", "program": "dft", "energy_above_hull_meV_per_atom": 30, "magnetic_order": "antiferromagnetic"}, "notes_on_the_results": {"notes": ["In the calculated order, spins are parallel out to 2.91 Å, and opposed in all of the Co–Mn pairs at 2.97 Å. The real crystal's pattern can be another.", "It isn't an altermagnet, since a translation takes one spin's atoms to the other's, which makes the two spins' bands the same at every k-point. None of the orders that were searched is one.", "The remaining notes are on the crystal's structure and ground state.", "In rougher runs, whose k-points may differ, another magnetic order lies only 0.5 meV per Co or Mn atom above the one that is given, and has a gap in r²SCAN+U that is about 0.3 eV narrower."]}}